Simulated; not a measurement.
{"material": "amorphous B₀.₇Sc₀.₃O₁.₅ on 4H-SiC", "family": "amorphous insulators on GaN and silicon carbide", "design": {"channel": "4H-SiC", "host": "B", "guest": "Sc", "share": 0.3, "nitrogen": 0}, "what": "one cell of amorphous B₀.₇Sc₀.₃O₁.₅", "formula": "Sc15B35O75", "method": "Quenched from the melt with the learned potential PET-MAD, which also gave the vibrations, and relaxed with its cell in r²SCAN (our DFT code). The gap with vibrations is from one snapshot, so its difference from the gap at rest is noisy. A gap is at Γ. It passes over one filled level for every 20 anions, and up to as many empty ones that are spread over fewer than ten atoms. The optical permittivity is from r²SCAN in VASP.", "check_against_measurements": {"summary": "Barriers for holes were compared with 18 photoemission values from three groups, mostly of simple oxides on GaN. A change of insulator within one group's values was 0.63 eV off, against 1.03 eV for predicting no change, but among the metal oxides alone it was hardly better than predicting no change. Barriers for electrons failed the same check (1.6 eV off, no better than no change), and oxynitrides, the interface's own dipole and the other properties are unchecked.", "properties": {"barrier for holes": {"bar": "missed, with an error in a change of 0.63 eV, where 0.5 was allowed and predicting no change gives 1.03", "least_change_taken_as_resolved": "0.65 eV"}}, "failed": {"barrier for electrons": "an error in a change of 1.63 eV, against a bar of 0.50 and 1.60 for predicting no change"}}, "known_limit": "Against 12 measured cases on GaN and SiC, ten of this method's conduction edges were within about 0.8 eV, as often high as low. MgO's was about 3 eV too low, and that of an oxide of Al and Ti 1.5 eV too high. So a change in the barrier for electrons between insulators was no better than predicting none.", "caveats": ["By our own rule, a cell is partly crystallised if its cations' strongest Bragg peak is over half a perfect crystal's. Glassy ones have 0.15 to 0.4 of it, and some lie between.", "The hybrid's gaps of these glasses can miss those of real films by about 2 eV either way. Silica's is 9.9 eV against a measured 8.9 (Afanas'ev and Stesmans, 2000), and MgO's barriers on GaN are 2.3 eV for holes and 0.1 for electrons, against a measured 1.2 and 2.8 (Supardan and colleagues, 2019)."], "quench_ps": 14.4, "partly_crystallised": false, "density_g_cm3": 2.259, "optical_permittivity_zz": 2.59, "gap_ev": {"r2scan": 4.815, "hse06": 6.25, "dielectric_dependent_pbe0": 8.389, "dielectric_dependent_pbe0_with_vibrations": 8.237}, "cations": {"B": {"anions_around": 3.0, "median_bond_angstrom": 1.37}, "Sc": {"anions_around": 6.333, "median_bond_angstrom": 2.159}}, "largest_force_left_ev_angstrom": 0.04, "structure_from_learned_potential": {"lattice_angstrom": [[11.946, 0.0, 0.0], [0.0, 11.946, 0.0], [0.0, 0.0, 11.946]], "sites_fractional": [["O", 0.7525, 0.9048, 0.9637], ["O", 0.1236, 0.2897, 0.8458], ["O", 0.2687, 0.3994, 0.9418], ["O", 0.4663, 0.2661, 0.3194], ["B", 0.6451, 0.1737, 0.1724], ["O", 0.4154, 0.9613, 0.9408], ["B", 0.1543, 0.0604, 0.7783], ["O", 0.8936, 0.5402, 0.4086], ["B", 0.3564, 0.8772, 0.2587], ["O", 0.5755, 0.6807, 0.2843], ["O", 0.6254, 0.5497, 0.4314], ["O", 0.2443, 0.8562, 0.2938], ["B", 0.173, 0.9303, 0.3416], ["O", 0.4632, 0.5327, 0.8563], ["B", 0.8345, 0.9835, 0.9891], ["O", 0.0322, 0.2517, 0.5388], ["B", 0.3557, 0.5561, 0.4457], ["B", 0.0028, 0.5476, 0.4201], ["B", 0.9655, 0.1921, 0.6046], ["B", 0.1188, 0.5849, 0.2482], ["Sc", 0.1608, 0.3548, 0.5143], ["Sc", 0.7763, 0.3312, 0.731], ["Sc", 0.6877, 0.199, 0.9421], ["B", 0.161, 0.3582, 0.9346], ["O", 0.9497, 0.7948, 0.1841], ["B", 0.5963, 0.8824, 0.1261], ["Sc", 0.9469, 0.0291, 0.3857], ["O", 0.7277, 0.161, 0.1003], ["B", 0.7171, 0.7996, 0.9878], ["O", 0.9071, 0.9587, 0.0749], ["O", 0.5706, 0.0497, 0.6697], ["B", 0.53, 0.0596, 0.5638], ["O", 0.5507, 0.3263, 0.9074], ["O", 0.0123, 0.7498, 0.0013], ["Sc", 0.4719, 0.6782, 0.1039], ["O", 0.3228, 0.6719, 0.7151], ["B", 0.5162, 0.3174, 0.798], ["B", 0.2796, 0.6517, 0.6153], ["O", 0.823, 0.9603, 0.4846], ["O", 0.2144, 0.043, 0.3572], ["O", 0.5656, 0.5484, 0.0214], ["O", 0.0722, 0.6033, 0.3484], ["B", 0.0882, 0.7255, 0.9181], ["B", 0.5915, 0.3272, 0.6075], ["O", 0.8259, 0.163, 0.3794], ["O", 0.4376, 0.5647, 0.3629], ["O", 0.2099, 0.1525, 0.7259], ["O", 0.2084, 0.9601, 0.765], ["O", 0.7453, 0.3417, 0.3482], ["O", 0.8516, 0.5981, 0.8099], ["O", 0.9865, 0.6071, 0.6765], ["B", 0.9009, 0.9005, 0.1739], ["Sc", 0.3785, 0.1115, 0.3719], ["O", 0.0598, 0.0752, 0.833], ["O", 0.2591, 0.1967, 0.2512], ["O", 0.4176, 0.0718, 0.5425], ["O", 0.446, 0.759, 0.9492], ["O", 0.4008, 0.8014, 0.186], ["O", 0.0668, 0.9169, 0.3696], ["Sc", 0.6984, 0.9771, 0.3632], ["O", 0.565, 0.0897, 0.9266], ["Sc", 0.3339, 0.6461, 0.8737], ["B", 0.1781, 0.1364, 0.2987], ["Sc", 0.3582, 0.218, 0.6184], ["O", 0.5513, 0.9747, 0.0859], ["Sc", 0.624, 0.2334, 0.4088], ["O", 0.7643, 0.7078, 0.9432], ["O", 0.4109, 0.969, 0.2986], ["B", 0.8852, 0.5604, 0.7066], ["O", 0.1578, 0.6352, 0.9213], ["O", 0.4237, 0.2683, 0.7622], ["O", 0.6288, 0.7876, 0.0635], ["O", 0.2011, 0.5108, 0.223], ["O", 0.5074, 0.2845, 0.5468], ["O", 0.8395, 0.0794, 0.9288], ["O", 0.8194, 0.3057, 0.8854], ["Sc", 0.4329, 0.4242, 0.9959], ["O", 0.6465, 0.8215, 0.4166], ["B", 0.6771, 0.085, 0.7005], ["B", 0.1844, 0.2641, 0.7498], ["B", 0.6154, 0.7853, 0.3178], ["B", 0.0376, 0.2768, 0.3115], ["O", 0.8526, 0.9492, 0.2656], ["O", 0.6571, 0.5745, 0.8402], ["O", 0.5625, 0.255, 0.1416], ["B", 0.4791, 0.295, 0.2071], ["B", 0.1915, 0.867, 0.8273], ["O", 0.0803, 0.6425, 0.1508], ["B", 0.3859, 0.8544, 0.9298], ["O", 0.9319, 0.312, 0.2943], ["O", 0.0872, 0.3907, 0.0118], ["B", 0.0118, 0.731, 0.1134], ["O", 0.1641, 0.6483, 0.6032], ["O", 0.8262, 0.4836, 0.646], ["O", 0.4035, 0.3698, 0.1642], ["B", 0.756, 0.6251, 0.8652], ["Sc", 0.1857, 0.524, 0.0519], ["O", 0.0958, 0.8072, 0.8353], ["B", 0.0702, 0.5881, 0.603], ["O", 0.2209, 0.3381, 0.6736], ["O", 0.6029, 0.0745, 0.475], ["Sc", 0.9483, 0.1938, 0.8688], ["O", 0.2876, 0.4653, 0.4435], ["O", 0.2799, 0.825, 0.8905], ["Sc", 0.7613, 0.4704, 0.4719], ["O", 0.1189, 0.3482, 0.3418], ["B", 0.5646, 0.5556, 0.9061], ["O", 0.0634, 0.1606, 0.2999], ["O", 0.3482, 0.6389, 0.5229], ["O", 0.0553, 0.5052, 0.52], ["B", 0.8397, 0.0206, 0.5787], ["O", 0.6333, 0.1222, 0.2741], ["O", 0.5911, 0.3673, 0.716], ["B", 0.5141, 0.0099, 0.98], ["B", 0.8346, 0.268, 0.338], ["O", 0.6906, 0.18, 0.7588], ["O", 0.6255, 0.8728, 0.2366], ["O", 0.7704, 0.0258, 0.6668], ["Sc", 0.2899, 0.3636, 0.3038], ["O", 0.2846, 0.2456, 0.4667], ["O", 0.3472, 0.5788, 0.0453], ["O", 0.6967, 0.3241, 0.5579], ["O", 0.9185, 0.2326, 0.7018], ["O", 0.9414, 0.0811, 0.5704], ["B", 0.5485, 0.5977, 0.3666]]}, "structure_after_r2scan": {"lattice_angstrom": [[12.038, 0.236, -0.14], [0.236, 11.192, 0.053], [-0.14, 0.053, 12.294]], "sites_fractional": [["O", 0.7794, 0.9114, 0.0103], ["O", 0.1292, 0.3116, 0.8317], ["O", 0.2825, 0.4042, 0.9305], ["O", 0.4517, 0.2674, 0.3178], ["B", 0.6373, 0.1931, 0.1672], ["O", 0.4229, 0.9661, 0.9247], ["B", 0.1623, 0.0632, 0.7727], ["O", 0.8765, 0.5591, 0.4133], ["B", 0.3515, 0.8654, 0.2513], ["O", 0.5638, 0.6884, 0.2817], ["O", 0.6043, 0.5514, 0.4322], ["O", 0.2447, 0.8349, 0.2876], ["B", 0.1743, 0.9048, 0.3465], ["O", 0.4749, 0.5191, 0.8651], ["B", 0.8625, 0.9939, 0.0139], ["O", 0.0337, 0.2496, 0.5458], ["B", 0.3416, 0.57, 0.448], ["B", 0.9857, 0.5607, 0.4134], ["B", 0.9705, 0.1857, 0.6098], ["B", 0.1062, 0.5817, 0.2427], ["Sc", 0.155, 0.3606, 0.5126], ["Sc", 0.7754, 0.3331, 0.7254], ["Sc", 0.7027, 0.1853, 0.9292], ["B", 0.1768, 0.3615, 0.9261], ["O", 0.9399, 0.786, 0.1751], ["B", 0.5967, 0.8971, 0.1245], ["Sc", 0.9542, 0.0123, 0.3996], ["O", 0.7114, 0.1788, 0.0906], ["B", 0.7295, 0.8062, 0.0038], ["O", 0.9343, 0.9851, 0.1019], ["O", 0.5907, 0.035, 0.654], ["B", 0.5376, 0.0533, 0.557], ["O", 0.5576, 0.3042, 0.9021], ["O", 0.0131, 0.7603, 0.9969], ["Sc", 0.4809, 0.679, 0.0959], ["O", 0.3097, 0.653, 0.7208], ["B", 0.5189, 0.308, 0.7955], ["B", 0.2662, 0.6535, 0.6208], ["O", 0.8297, 0.9436, 0.4895], ["O", 0.2117, 0.0217, 0.3775], ["O", 0.5784, 0.5332, 0.0251], ["O", 0.0448, 0.603, 0.3293], ["B", 0.0924, 0.7275, 0.9218], ["B", 0.5841, 0.3332, 0.6088], ["O", 0.8242, 0.1534, 0.3901], ["O", 0.4183, 0.5906, 0.3669], ["O", 0.2106, 0.1596, 0.7177], ["O", 0.2101, 0.9538, 0.7491], ["O", 0.7395, 0.3472, 0.3576], ["O", 0.8455, 0.6203, 0.7977], ["O", 0.969, 0.6315, 0.6601], ["B", 0.9092, 0.9053, 0.1839], ["Sc", 0.3745, 0.0974, 0.3824], ["O", 0.0794, 0.0809, 0.8399], ["O", 0.2486, 0.1803, 0.2643], ["O", 0.4236, 0.0608, 0.5468], ["O", 0.4534, 0.7509, 0.9404], ["O", 0.3928, 0.8043, 0.1658], ["O", 0.07, 0.8861, 0.3715], ["Sc", 0.709, 0.9881, 0.3601], ["O", 0.6003, 0.0502, 0.9047], ["Sc", 0.3348, 0.6278, 0.8751], ["B", 0.1724, 0.1199, 0.3156], ["Sc", 0.3593, 0.2167, 0.6181], ["O", 0.5419, 0.9904, 0.0791], ["Sc", 0.6078, 0.2516, 0.4077], ["O", 0.7694, 0.713, 0.9468], ["O", 0.4067, 0.953, 0.303], ["B", 0.8744, 0.5802, 0.6966], ["O", 0.1637, 0.6312, 0.9335], ["O", 0.4275, 0.2579, 0.7595], ["O", 0.6327, 0.7965, 0.0641], ["O", 0.1964, 0.507, 0.2301], ["O", 0.4981, 0.2958, 0.5478], ["O", 0.8637, 0.0845, 0.9402], ["O", 0.8217, 0.3124, 0.8756], ["Sc", 0.4486, 0.4057, 0.0041], ["O", 0.6469, 0.8278, 0.4087], ["B", 0.6929, 0.0685, 0.6944], ["B", 0.1875, 0.28, 0.7399], ["B", 0.6106, 0.7956, 0.3124], ["B", 0.028, 0.2711, 0.321], ["O", 0.8576, 0.9463, 0.2742], ["O", 0.6649, 0.5687, 0.8498], ["O", 0.5435, 0.2751, 0.1419], ["B", 0.4554, 0.2971, 0.208], ["B", 0.195, 0.8626, 0.8206], ["O", 0.0789, 0.6365, 0.1408], ["B", 0.3915, 0.8531, 0.9186], ["O", 0.9217, 0.3095, 0.3028], ["O", 0.111, 0.3755, 0.0119], ["B", 0.0083, 0.7298, 0.1036], ["O", 0.151, 0.6657, 0.6078], ["O", 0.8171, 0.4954, 0.642], ["O", 0.3684, 0.3613, 0.1618], ["B", 0.7577, 0.6323, 0.8654], ["Sc", 0.2036, 0.515, 0.0631], ["O", 0.0992, 0.807, 0.8352], ["B", 0.0563, 0.609, 0.595], ["O", 0.2247, 0.356, 0.6656], ["O", 0.5948, 0.0802, 0.4632], ["Sc", 0.9634, 0.2061, 0.8696], ["O", 0.2792, 0.4722, 0.4409], ["O", 0.284, 0.8238, 0.8871], ["Sc", 0.7505, 0.4844, 0.476], ["O", 0.1067, 0.3472, 0.348], ["B", 0.5754, 0.5448, 0.9133], ["O", 0.0578, 0.147, 0.3151], ["O", 0.3328, 0.6497, 0.5304], ["O", 0.0487, 0.5248, 0.5102], ["B", 0.8511, 0.0007, 0.5834], ["O", 0.6393, 0.1436, 0.2694], ["O", 0.5878, 0.3656, 0.7169], ["B", 0.5252, 0.0037, 0.9647], ["B", 0.8277, 0.2652, 0.3478], ["O", 0.7031, 0.1697, 0.7507], ["O", 0.6232, 0.8878, 0.233], ["O", 0.7881, 0.0005, 0.6723], ["Sc", 0.2757, 0.3589, 0.309], ["O", 0.2798, 0.2403, 0.4694], ["O", 0.3608, 0.5711, 0.0488], ["O", 0.6861, 0.3305, 0.5583], ["O", 0.9241, 0.2301, 0.703], ["O", 0.9495, 0.067, 0.5762], ["B", 0.5301, 0.6094, 0.3669]]}, "run_times": ["r²SCAN and HSE06 on the channel's crystal in our DFT code (8 atoms): 8 s on 16 vCPUs (Intel Xeon).", "melt, quench and vibrations of the glass with PET-MAD, 6 runs (125 atoms): 2,438 to 2,941 s each on 4 vCPUs (AMD EPYC).", "r²SCAN relaxation of the glass in our DFT code, 6 runs (125 atoms): 363 to 1,267 s each on 16 vCPUs (AMD EPYC, Intel Xeon).", "levels of the glass in our DFT code, once with HSE06 and twice with dielectric-dependent PBE0, 6 runs (125 atoms): 294 to 540 s each on 16 vCPUs (AMD EPYC).", "melt and quench of the insulator on the channel with PET-MAD, 10 runs (295 atoms): 1,328 to 2,166 s each on 16 vCPUs (AMD EPYC).", "r²SCAN relaxation of the stack in our DFT code, 10 runs (391 atoms): 199 to 843 s each on 16 vCPUs (Intel Xeon)."]}